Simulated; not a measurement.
{"step": "SiHCl3* → SiCl3* + H*", "covered_by": "F*, 21 in the cell, or 16.9 a nm²", "face": "tetragonal MoSi₂(112)", "about": "Part of a network of reactions for the thermal atomic layer deposition of MoSi2 on itself. The slab was cut from the crystal at rev-vdW-DF2's lattice (a = 3.215, c = 7.867 Å), and is 8.3 Å thick, with its lowest 57% of atoms held and Si outermost. In rev-vdW-DF2 it had the lowest surface energy of 19 endings of 9 low-index faces that aren't polar, each in its smallest cell, at chemical potentials midway between those of the film's equilibria with its two neighbouring solids. In rev-vdW-DF2's tests of this slab with Cl, CO and an adatom, a finer k-mesh than the energies' moved an energy of adsorption by up to 0.02 eV (1.8%), a wider cell (where the site was the same) by 0.03 eV (2.3%), and more held layers by 0.09 eV (7.4%), where the percentages are of those energies' mean size. Its outer atoms shift off their symmetric places, in patterns that lie within 0.02 eV a cell of one another. The film is taken to be this form of the crystal, though it may grow in another, or be amorphous.", "method": "Plane-wave PAW DFT in our DFT code. rev-vdW-DF2 made the structures and vibrations, from starts that learned potentials proposed, and r²SCAN+rVV10, optB88-vdW and RPBE are single points on those structures. optB88-vdW is close kin to rev-vdW-DF2, so their agreement shows little. RPBE has no dispersion, so it binds large fragments too weakly, to the slab and to each other. A star marks what is adsorbed. Energies are electronic, with no zero-point energy unless they say so. PET-MAD ran with D3 dispersion. The slab is Mo24Si60, with its lowest 48 atoms held, in a cell of 1.24 nm² by 27.5 Å, with a dipole correction. Its k-mesh is 2×2 shifted for structures and 3×3 for energies, which are extrapolated from a Gaussian smearing of 0.2 eV. Each energy had a search for lower electronic states. rev-vdW-DF2's also tested for a magnet, and the other methods have spin only where it found one. In a bond or a structure the slab's atoms are marked (s) and the layer's (l), and z is from the slab's highest atom under the layer alone. Atoms count as bonded within 1.22 times the sum of their covalent radii plus 0.1 Å, and hollows of different stacking aren't told apart. Wavenumbers are with the slab held still, so by the reduced mass the stretch of a bond to one of its atoms is too low, by up to about half where that atom is much the lighter. The layer is held still too, so the stretch of a heavy atom's bond to one of its light atoms can be several times too low. The layer's copies are spectators, and whatever the equation names is added to them. Every structure has that same count, which stay whole on the slab but are arranged anew, and its energy is taken against the layer alone, as its own search arranged it, which needn't be the lowest way. What is added can squeeze the spectators into the rest of a small cell, which can cost more than on a wide face at this coverage. Only a metal atom that is added, bare or in a complex, may bond to spectators, and not if one of its ligands is their like. Any other bond to one counts as another species, and so as another step. Whether such a layer would form, or last at a process's temperature, isn't tested here. Each reactant and product is at its lowest found, in a cell of its own with the whole layer. But SiHCl3* was sought by landing the free molecule, so a lower form may lie behind a barrier. A path may pass through such a form, and the values still count from the given one.", "the_layer_alone_in_rev-vdW-DF2": {"copies_by_their_bonds": {"F to 1 Si": 11, "F to 2 Si": 6, "F to 1 Mo and 1 Si": 4}, "it_rebuilds_the_face": "It moves atoms of the slab by up to about 1.4 Å."}, "search": "The learned potential PET-MAD began 18 scans and 40 guesses with the bonds half made, tried tops in 96 further arrangements of the spectators, and refined the lowest. DFT tried 1 of its lowest paths, and a lower one may exist. Moves between sites, of the spectators too, are taken to be faster than the step.", "known_errors": ["Against 15 barriers of small molecules on Ru, Rh, Ir and NiAl, derived from measurements (three are those of functionals that match molecular beams, one of them RPBE), the mean absolute error was 0.41 eV (46% of the mean size) in rev-vdW-DF2, 0.50 (55%) in r²SCAN+rVV10, 0.35 (39%) in optB88-vdW and 0.16 (18%) in RPBE. On average rev-vdW-DF2 put the 7 from the gas 0.56 eV (77%) too low, the 5 splittings on the surface 0.29 eV (31%) too low and the 3 recombinations 0.28 eV (22%) too high. In rev-vdW-DF2, 29 differences between them of over 0.2 eV (0.87 on average) were 58% off, and 86% had the right sign. So rev-vdW-DF2 missed our pass mark (0.2 eV and 25%, with differences under 50% off and 85% right in sign). RPBE met it. Trends between faces are barely tested. No measured case had a halogen, a precursor or a large ligand, or was on Mo or a silicide.", "That check is of clean faces. Among spectators only two values were checked, water's binding among O on Ru and CO's barrier to burning among O on Rh (with 0.44 of a layer, against the measured 0.5), and the mean absolute error was 0.18 eV (20% of the mean size) in rev-vdW-DF2, 0.33 (37%) in r²SCAN+rVV10, 0.18 (21%) in optB88-vdW and 0.27 (30%) in RPBE. These are too few for a pass.", "A lower arrangement may exist. A fragment that is no step's reactant has seldom had such a start.", "Of 161 random states and tops on covered faces, a search twice as long from another seed found one lower by over 0.1 eV for 29 (18%), by 1.12 eV at most, and only a higher one for 25. It found one for 1 of the 2 that had none.", "In 14 random cases with no spin in the narrower cells, VASP's r²SCAN+rVV10 gave the saddles' heights over their two ends within 0.008 eV of this program's on average (1.0% of their mean size), and 0.04 eV at worst."], "outcome": "The top is a saddle that was converged on DFT's forces, with a negative curvature along its mode. DFT relaxations from its two sides gave the structures before and after it. Those could stop at 0.05 eV/Å, so either may be a shelf and no true minimum.", "top_above_the_reactants_eV": {"covered": {"rev-vdW-DF2": 3.42, "r²SCAN+rVV10": 3.71, "optB88-vdW": 3.34, "RPBE": 4.16, "range": "0.82 eV, 22% of their mean size (0.37 eV without RPBE)"}, "clean": {"rev-vdW-DF2": 0.5, "r²SCAN+rVV10": 0.59, "optB88-vdW": 0.55, "RPBE": 0.67}}, "top_above_the_free_molecule_eV": {"covered": {"rev-vdW-DF2": 3.05, "r²SCAN+rVV10": 3.29, "optB88-vdW": 2.8, "RPBE": 4.36, "range": "1.56 eV, 46% of their mean size (0.49 eV without RPBE)", "signs": "agree"}, "clean": {"rev-vdW-DF2": 0.1, "r²SCAN+rVV10": 0.18, "optB88-vdW": 0.05, "RPBE": 0.9}}, "top_above_the_products_eV": {"covered": {"rev-vdW-DF2": 2.26, "r²SCAN+rVV10": 2.62, "optB88-vdW": 2.17, "RPBE": 2.4, "range": "0.45 eV, 19% of their mean size (0.45 eV without RPBE)"}, "clean": {"rev-vdW-DF2": 1.72, "r²SCAN+rVV10": 1.95, "optB88-vdW": 1.76, "RPBE": 1.86}}, "reaction_energy_eV": {"covered": {"rev-vdW-DF2": 1.16, "r²SCAN+rVV10": 1.08, "optB88-vdW": 1.17, "RPBE": 1.76, "range": "0.68 eV, 53% of their mean size (0.09 eV without RPBE)", "signs": "agree"}, "clean": {"rev-vdW-DF2": -1.22, "r²SCAN+rVV10": -1.36, "optB88-vdW": -1.21, "RPBE": -1.19}}, "rise_of_the_top_from_the_clean_face_eV": {"rev-vdW-DF2": 2.95, "r²SCAN+rVV10": 3.11, "optB88-vdW": 2.76, "RPBE": 3.46, "range": "0.70 eV, 23% of their mean size (0.35 eV without RPBE)", "signs": "agree"}, "rates": {"about": "By transition-state theory, at kT/h over the highest in free energy of the top and the two sides, with no tunnelling, diffusion or count of equivalent paths. Where two fragments meet, a constant is per site, and is to be multiplied by both coverages. The adsorbate's atoms vibrate harmonically on a rigid slab, with imaginary modes and those under 50 cm⁻¹ raised to that, which understates the entropy of what is loosely bound. They leave out the layer's own vibrations and the entropy of its arrangements.", "°C": [200, 300, 400], "forward": {"rev-vdW-DF2_zero_point_change_to_the_top_eV": -0.04, "rev-vdW-DF2_prefactor_over_the_top_at_300_°C_per_s": "1.3e+12", "log10_rate_constant_per_s": {"rev-vdW-DF2": [-23.9, -17.6, -13.2], "r²SCAN+rVV10": [-27.0, -20.1, -15.3], "optB88-vdW": [-23.1, -16.9, -12.6], "RPBE": [-31.8, -24.1, -18.7], "range": [8.7, 7.2, 6.1], "range_without_RPBE": [3.9, 3.2, 2.7]}}, "backward": {"rev-vdW-DF2_zero_point_change_to_the_top_eV": -0.02, "rev-vdW-DF2_prefactor_over_the_top_at_300_°C_per_s": "1.5e+13", "log10_rate_constant_per_s": {"rev-vdW-DF2": [-10.7, -6.5, -3.5], "r²SCAN+rVV10": [-14.6, -9.7, -6.3], "optB88-vdW": [-9.8, -5.7, -2.9], "RPBE": [-12.2, -7.7, -4.6], "range": [4.8, 4.0, 3.4], "range_without_RPBE": [4.8, 4.0, 3.4]}}, "from_the_gas": {"about": "Of an ideal gas that is trapped at every collision, and then either leaves or takes this step, on 15 sites a nm². It assumes a free way to where the path begins, which may be a ready hole in the layer, so the real chance may be orders of magnitude lower.", "collisions_per_site_and_s_at_10_Pa": [6900.0, 6300.0, 5800.0], "log10_chance_per_collision_if_the_way_in_is_free": {"rev-vdW-DF2": [-36.6, -30.8, -26.6], "r²SCAN+rVV10": [-39.1, -32.8, -28.4], "optB88-vdW": [-33.9, -28.6, -24.8], "RPBE": [-50.5, -42.2, -36.4], "range": [16.6, 13.6, 11.6], "range_without_RPBE": [5.2, 4.2, 3.6]}}}, "in_rev-vdW-DF2": {"apart": {"SiHCl3*": "it lies clear of the slab", "SiCl3*": "Si to 1 Si", "H*": "H to 1 Mo and 1 Si"}, "along_the_path": {"before": {"eV_against_the_top_on_the_structures_mesh": -2.45, "parting_Si2–H3_Å": 1.47, "bonded": "no bond to the slab"}, "top": {"eV_against_the_top_on_the_structures_mesh": 0.0, "parting_Si2–H3_Å": 2.34, "bonded": "H to 1 Si; Cl to 1 Si"}, "after": {"eV_against_the_top_on_the_structures_mesh": -0.02, "parting_Si2–H3_Å": 2.7, "bonded": "H to 1 Si; Cl to 1 Si"}}, "at_the_top": {"bonds_to_the_slab_Å": {"H3–Si(s)": [1.5], "Cl4–Si(s)": [2.17]}, "own_bonds_Å": {"Cl1–Si2": 2.08, "Si2–Cl4": 2.6, "Si2–Cl5": 2.08}, "bader_charge_e": -0.86, "bader_charges_e": {"Cl1": -0.67, "Si2": 1.67, "H3": -0.56, "Cl4": -0.63, "Cl5": -0.68}, "work_function_eV": {"the_layer_alone": 6.63, "with_it": 6.45}, "moment_of_the_cell_μB": 0.36, "wavenumbers_cm-1": "24i 10 22 47 69 105 115 170 184 269 466 506 765 968 1898", "to_the_nearest_spectators_Å": ["H3–F(l) 2.26", "H3–F(l) 2.47", "Cl4–F(l) 2.86"], "structure_Å": "Cl1 0.00 0.00 4.27; Si2 -1.52 -0.78 3.07; H3 -2.81 -0.03 1.28; Cl4 0.11 -2.04 1.49; Cl5 -2.19 -2.49 4.05; Si(s) -3.73 0.73 0.36; Si(s) -0.05 -1.83 -0.67; F(l) -4.49 1.46 1.57; F(l) -2.71 1.95 -0.20; F(l) 1.58 -3.68 -0.35"}}, "notes": ["Past the top further bonds part, to give SiCl2* + Cl* + H*, so the path doesn't end at the equation's products.", "In RPBE the reactant lies above the free molecule at this structure, so barriers and rates from that state mean little there."], "doubts": ["Some of these results are doubtful; see the notes after them."], "notes_on_the_results": {"doubts": ["SiHCl3*, with the layer, moves an atom of the slab by about 1.38 Å, so it doesn't simply lie on the face as that was cut.", "SiCl3*, with the layer, moves an atom of the slab by about 1.19 Å, so it doesn't simply lie on the face as that was cut.", "In rev-vdW-DF2 1 of 5 starts of SiCl3* on the clean face didn't stay as they were. The lowest of those became SiCl2* + Cl*, 0.23 eV below the given state, which may be short-lived.", "H*, with the layer, moves an atom of the slab by about 1.49 Å, so it doesn't simply lie on the face as that was cut.", "The top, with the layer, moves an atom of the slab by about 1.62 Å, so it doesn't simply lie on the face as that was cut."]}, "run_times": ["a search for a fragment's layers with the learned potential PET-MAD (113 atoms): 2,383 s on 16 vCPUs (AMD EPYC).", "anneals by molecular dynamics, and relaxations with a learned potential, and not DFT (105 atoms): 128 s on one shared H100.", "relaxations with a learned potential, and not DFT (105 atoms): 2 s on one shared H100.", "rev-vdW-DF2 relaxation of a slab in our DFT code, 5 runs (105 atoms): 60 to 146 s each on 16 vCPUs (AMD EPYC).", "rev-vdW-DF2 single point on a slab in our DFT code, with a search for lower electronic states, 4 runs (105 to 110 atoms): 61 to 782 s each on 16 vCPUs (AMD EPYC, Intel Xeon).", "a search for a fragment's poses with the learned potential PET-MAD (89 atoms): 430 s on 16 vCPUs (AMD EPYC).", "a search for a step's saddles with the learned potential PET-MAD, 2 runs (89 to 110 atoms): 1,143 to 1,601 s each on 16 vCPUs (AMD EPYC, Intel Xeon).", "a search for a fragment's poses among spectators with the learned potential PET-MAD (110 atoms): 1,038 s on 16 vCPUs (Intel Xeon).", "rev-vdW-DF2 search for a saddle and its ends in our DFT code, with the learned potential PET-MAD choosing the steps (110 atoms): 2,024 s on 16 vCPUs (Intel Xeon).", "r²SCAN+rVV10 single point on a slab in our DFT code, with a search for lower electronic states (105 atoms): 158 s on 16 vCPUs (AMD EPYC).", "optB88-vdW single point on a slab in our DFT code, with a search for lower electronic states (105 atoms): 97 s on 16 vCPUs (Intel Xeon).", "RPBE single point on a slab in our DFT code, with a search for lower electronic states (105 atoms): 61 s on 16 vCPUs (Intel Xeon).", "r²SCAN+rVV10 single point on a slab in our DFT code, with a search for lower electronic states (110 atoms): 1,605 s on 32 vCPUs (Intel Xeon).", "optB88-vdW single point on a slab in our DFT code, with a search for lower electronic states (110 atoms): 536 s on 32 vCPUs (Intel Xeon).", "RPBE single point on a slab in our DFT code, with a search for lower electronic states (110 atoms): 384 s on 32 vCPUs (Intel Xeon).", "rev-vdW-DF2 force constants of an adsorbate by finite differences in our DFT code (110 atoms): 577 s on 16 vCPUs (Intel Xeon)."]}